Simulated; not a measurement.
{"formula": "Co2MoSi", "space_group": "P4/mmm", "property": "electric field gradients and quadrupole couplings", "method": {"name": "r²SCAN", "program": "dft", "known_error": "In our tests on 74 crystals, none a known magnet or with a U, 83 quadrupole couplings lay typically 10% from the measured ones, but small ones can be far off, and in four salts with nearly degenerate d orbitals Fe's Mössbauer splittings were mostly 1.6 to 3 times too large."}, "notes": ["The gradients are for atoms at rest. Vzz is the tensor's principal value of largest size. A coupling is the size of eQVzz/h, for the isotope's tabulated quadrupole moment Q (Stone, IAEA, INDC(NDS)-0833, 2021).", "The gradients are those of the magnetic state, whose order, uneven filling of the orbitals or slight distortion can give a site a gradient or an asymmetry that the structure's symmetry forbids. Where it makes a site's atoms differ, the largest is given. An NQR line leaves out the hyperfine field of that order, which would split it.", "The remaining notes are on the crystal's structure and ground state.", "r²SCAN puts the magnetic metals Cr, Fe and Co too low in energy beside many of their compounds, so one that has been made can seem unstable, most of all where that element is among its competing phases.", "r²SCAN can give a metal moments that are too large, or that the real one lacks, and can choose the wrong order."], "caution": "Some of these results are doubtful; see the notes after them.", "structure": {"cell": {"a": 2.675, "c": 6.435}, "sites": [["Co", "2g", 0, 0, 0.2906], ["Mo", "1c", 0.5, 0.5, 0], ["Si", "1d", 0.5, 0.5, 0.5]], "relaxed_in": "r²SCAN", "starting_structure": "a calculated one from the Alexandria database"}, "values": {"sites": {"Co": {"Vzz_1e21_V_per_m2": -0.55, "asymmetry": 0.0, "Vzz_axis": "along c", "isotope": "59Co", "quadrupole_coupling_size_MHz": 5.6, "highest_NQR_line_MHz": 1.2}, "Mo": {"Vzz_1e21_V_per_m2": 0.24, "asymmetry": 0.0, "isotope": "95Mo", "quadrupole_coupling_size_MHz": 0.127, "highest_NQR_line_MHz": 0.038}, "Si": {"Vzz_1e21_V_per_m2": -1.17, "asymmetry": 0.0}}}, "ground_state": {"method": "r²SCAN", "program": "dft", "energy_above_hull_meV_per_atom": 108, "magnetic_order": "ferromagnetic", "kind_of_order_is_decided_in_this_method": false}, "notes_on_the_results": {"notes": ["By Löwdin's projections, Co's d orbitals hold 7.98 electrons, and dxy + dx²−y² − (dxz + dyz)/2 − dz² is +0.01, with z along the axis of Vzz. These counts move charge from anions to cations, so they compare only between sites with like neighbours, and to about 0.03 electron. A positive imbalance makes Vzz more positive, but uneven p orbitals, which aren't counted, often outweigh it.", "At Mo and Si, a coarser mesh of k-points may change the gradient by up to a quarter, or by 0.04 × 10²¹ V/m² where it is small.", "The remaining notes are on the crystal's structure and ground state.", "The magnetic order is undecided, since the lowest states are too close to rank with confidence."]}, "run_times": {"this_property": ["r²SCAN single point with electric field gradients, 2 runs (4 atoms, spin-polarised): 26 s (8,100 k-points) and 1.9 min (21,168 k-points) on 16 vCPUs.", "r²SCAN single point (4 atoms, 4,800 k-points, spin-polarised): 51 s on 4 vCPUs (Intel Xeon).", "Together these used 41 vCPU-minutes."]}}